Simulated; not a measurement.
{"formula": "Ni12CuB5", "space_group": "Immm", "property": "plasma frequency and Fermi velocity", "method": {"name": "r²SCAN", "program": "The DFT code and BoltzTraP2 26.3.1", "known_error": "In our tests on 28 metals, its plasma frequencies missed the measured ones by 13% in the median and were mostly too high, most of all in the magnets Fe and FeSn, at 1.7 and 2.6 times the measured."}, "notes": ["BoltzTraP2 interpolated the bands from 591 irreducible k-points. The sums over the Fermi surface are at 300 K, without spin–orbit coupling. The plasma frequency is Drude's, unscreened. All electrons are taken to have one mean free path λ, which isn't calculated. Correlations that make electrons heavier are left out."], "structure": {"cell": {"a": 6.61, "b": 6.631, "c": 7.435}, "sites": [["Ni", "8l", 0, 0.1874, 0.2733], ["Ni", "8m", 0.3095, 0, 0.1775], ["Ni", "8n", 0.2166, 0.3168, 0], ["Cu", "2a", 0, 0, 0], ["B", "2c", 0.5, 0.5, 0], ["B", "4h", 0, 0.3484, 0.5], ["B", "4j", 0.5, 0, 0.3801]], "relaxed_in": "r²SCAN", "starting_structure": "a calculated one from the Alexandria database"}, "values": {"plasma_frequency_eV": 2.65, "rms_fermi_velocity_1e5_m_per_s": 2.26, "resistivity_times_mean_free_path_1e-16_ohm_m2": 16.8, "lowest_plasma_frequency_eV": 2.29, "highest_plasma_frequency_eV": 3.03, "resistivity_times_mean_free_path_along_best_axis_1e-16_ohm_m2": 13.2, "resistivity_times_mean_free_path_along_worst_axis_1e-16_ohm_m2": 20.8}, "ground_state": {"method": "r²SCAN", "program": "dft", "energy_above_hull_meV_per_atom": 50, "magnetic_order": "none"}, "notes_on_the_results": {"notes": ["The plasma frequency is 3.03 eV along a, 2.59 along b and 2.29 along c, with a root mean square of 2.65. On their own k-mesh, these sums have 0.48 states per eV and atom at the Fermi level.", "The resistivity times λ is 13.2 × 10⁻¹⁶ Ω m² along a, 18.2 along b and 20.8 along c, with a harmonic mean of 16.8."]}, "run_times": {"this_property": ["r²SCAN single point with band energies, 5 runs (18 atoms, 288 k-points): from 18 s (bands at 89 k-points) to 60 s (bands at 320 k-points) on 16 vCPUs (Intel Xeon), summing to 3.6 min.", "BoltzTraP2, band interpolation and Boltzmann transport, 3 runs (18 atoms, 10 bands): from 5 s (89 irreducible k-points) to 7 s (591 irreducible k-points) on 4 vCPUs (AMD EPYC), summing to 17 s.", "Together these used 58 vCPU-minutes."]}}